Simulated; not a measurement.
{"formula": "Ga2TeSe2", "space_group": "I4_1md", "property": "point defect", "of": {"defect": "Te on Ga's site"}, "method": {"name": "DD-RSH-CAM supercell at one k-point, with the atoms held where r²SCAN+rVV10 left them after a search in PBEsol, and corrected for its size", "program": "VASP 6.6.1, with our DFT code for the band gap and the permittivities, and pydefect 0.10.1 for the correction", "known_error": "This sort of defect wasn't checked systematically, but donors' levels deeper than 0.1 eV were 0.4 eV from measured ones on average, and anion vacancies' 0.2 eV."}, "notes": ["Charges from +3 to −3 were calculated, in a supercell of 50 atoms whose images lie 10.7 Å apart. There, at one mean-value k-point, away from Γ, VASP relaxed 28 defect structures with PBEsol, and then, with r²SCAN+rVV10, the best at each charge that the defect held. A relaxation stops, often at its first step in the second functional, once it is predicted to gain under 4 meV more in the first or 8 meV in the second, and that gain is counted. One that runs out of steps may have up to 50 meV left. The size correction (after Kumagai and Oba) uses a static permittivity of 7.8 to 9.5 by axis.", "Only the nearest neighbours are listed, so longer bonds may be left out.", "The remaining notes are on the crystal's structure and ground state.", "The gap in r²SCAN+rVV10 is typically 20 to 30% too narrow, by our tests.", "With spin–orbit coupling a gap in r²SCAN+rVV10 is usually too narrow, so it needn't be nearer the real one than the gap without."], "caution": "Some of these results are doubtful; see the notes after them.", "values": {"host_band_gap_eV": 2.95, "stable_charges": [3, 2, 1, 0, -1, -3], "transition_levels": [{"charges": "+3/+2", "above_valence_band_eV": 0.16, "below_conduction_band_eV": 2.79}, {"charges": "+2/+1", "above_valence_band_eV": 0.28, "below_conduction_band_eV": 2.67}, {"charges": "+1/0", "above_valence_band_eV": 0.95, "below_conduction_band_eV": 2.0}, {"charges": "0/-1", "above_valence_band_eV": 1.21, "below_conduction_band_eV": 1.74}, {"charges": "-1/-3", "above_valence_band_eV": 2.1, "below_conduction_band_eV": 0.85}]}, "structure": {"cell": {"a": 7.279, "c": 10.672}, "sites": [["Ga", "8b", 0, 0.2252, 0], ["Te", "4a", 0, 0, 0.5994], ["Se", "8b", 0, 0.2497, 0.2256]], "relaxed_in": "r²SCAN+rVV10", "starting_structure": "a calculated one from the Materials Project"}, "ground_state": {"method": "r²SCAN+rVV10", "program": "our DFT code", "energy_above_hull_meV_per_atom": 0, "magnetic_order": "none"}, "notes_on_the_results": {"notes": ["From another starting structure this defect rearranged the whole cell, so a lower form exists, its energies are upper limits, and its levels may be wrong.", "VASP then ran DD-RSH-CAM on eight of the defect's structures and on the perfect cell, with the atoms held. Those are the states that were stable in r²SCAN or might become so, and the hybrid hasn't tested any other charge. The valence-band top is the perfect cell's highest level, moved by r²SCAN's step from its k-point to the true top, and the gap of 3.0 eV is DD-RSH-CAM's by our DFT code. These values leave out spin–orbit coupling, which narrows the ground state's gap by 0.17 eV. DD-RSH-CAM's share of exact exchange falls from 100% at short range to 16% at long range, which is the inverse of the crystal's electronic permittivity, and is half way between at 0.4 Å.", "As the Fermi level rises through the gap, the defect's charge goes from +3 to +2, then +1, then 0, then −1, then −3. (+3/+2) lies 0.16 eV above the valence-band top and 2.79 eV below the conduction-band bottom. (+2/+1) lies 0.28 eV above the valence-band top and 2.67 eV below the conduction-band bottom. (+1/0) lies 0.95 eV above the valence-band top and 2.00 eV below the conduction-band bottom. (0/−1) lies 1.21 eV above the valence-band top and 1.74 eV below the conduction-band bottom. (−1/−3) lies 2.10 eV above the valence-band top and 0.85 eV below the conduction-band bottom. It takes more than one electron at once (negative U), and there the charge −2 lies 0.11 eV higher.", "Counting from the valence-band top, the study from r²SCAN+rVV10's energies, in HSE06's gap of 2.5 eV, has (+1/0) unsettled at 0.57 eV; (0/−1) at 1.14 eV; (−1/−3) at 1.79 eV. That puts (0/−1) 1.38 eV and (−1/−3) 0.74 eV below HSE06's conduction-band bottom. That study's energy at a charge of 0 isn't plain r²SCAN's, whose self-interaction tends to spread a carrier. The trapped hole's energy is taken from its orbital, as calculated in the same structure without that carrier.", "At a charge of +3, it has 3 Se at 2.54 to 2.63 Å, where Ga had 3 Se at 2.41 to 2.46 Å and 1 Te at 2.57 Å (of which 1 Te is now 3.42 Å away), and 2 Te atoms have moved 0.8 to 0.9 Å off their sites, and two Te have formed a bond of 2.83 Å. At a charge of +2, with one unpaired electron and 78% of the atoms' spin on one Se and one Te, it has 3 Se at 2.56 to 3.00 Å and 1 Te at 3.19 Å, where Ga had 3 Se at 2.41 to 2.46 Å and 1 Te at 2.57 Å, and 2 Te atoms have moved 0.8 to 0.9 Å off their sites, and two Te have formed a bond of 2.93 Å. At a charge of +1, it has 3 Se at 2.73 to 3.10 Å and 2 Te at 2.85 to 3.32 Å, where Ga had 3 Se at 2.41 to 2.46 Å and 1 Te at 2.57 Å, and lies 0.7 Å off the site, and 2 Te atoms have moved 0.8 to 0.9 Å off their sites. At a charge of 0, with one unpaired electron and 82% of the atoms' spin on one Te and one Se, it has 3 Se at 2.70 to 3.16 Å and 1 Te at 2.79 Å, where Ga had 3 Se at 2.41 to 2.46 Å and 1 Te at 2.57 Å, and lies 0.8 Å off the site, and one Te atom has moved 0.8 Å away from the defect's site. At a charge of −1, it has 2 Se at 2.69 to 3.08 Å, 1 Te at 2.76 Å and 1 Ga at 3.01 Å, where Ga had 3 Se at 2.41 to 2.46 Å and 1 Te at 2.57 Å (of which 1 Se is now 3.66 Å away), and lies 1.1 Å off the site, and one Te atom has moved 0.9 Å away from the defect's site.", "At a charge of +3, DD-RSH-CAM leaves a force of 0.7 eV/Å, net of any in the perfect cell, on an atom, so that state might gain up to some tenths of an eV by relaxing. With self-interaction taken out, the study in r²SCAN traps a hole 1.14 eV from the valence-band top, at a charge of 0. Methods can differ by half an eV or more on such a carrier, even on one structure.", "At a charge of +3 at least one starting structure didn't settle, or rearranged the whole cell, and is left out. That near the valence-band top, and at so high a charge, (+3/+2) and (+2/+1) may not lie in the gap at all, given the error of the correction for the cell's size.", "The charge +2 is stable by only 0.06 eV, which is within this method's error, so it may not be stable at all."]}, "run_times": {"this_property": ["Our DFT code, r²SCAN DFPT permittivity and Born charges with their ground state (10 atoms, 75 k-points, further k-points of its own for the field's response): 41 s on 4 vCPUs (AMD EPYC 9R45).", "Our DFT code, RPA@r²SCAN dielectric matrix at one q-point with its ground state (10 atoms, 4 k-points, 1,179 empty bands, 150 eV screening cutoff): 41 s on 16 vCPUs (Intel Xeon).", "Our DFT code, DD-RSH-CAM single point (10 atoms, 75 k-points): 78 s on 16 vCPUs (AMD EPYC).", "Our DFT code, DD-RSH-CAM's screened stand-in single point with band energies (10 atoms, 75 k-points, bands at 1 k-point): 85 s on 16 vCPUs (AMD EPYC).", "Our DFT code, r²SCAN single point, 2 runs (10 atoms): 11 s (75 k-points) and 16 s (5×5×5 k-mesh) on 4 vCPUs (Intel Xeon 6975P-C).", "Our DFT code, r²SCAN single point with band energies, 3 runs (10 atoms, 75 k-points): from 13 s (bands at 4 k-points) to 23 s (bands at 43 k-points) on 4 vCPUs, summing to 56 s.", "Our DFT code, HSE06 single point with band energies (10 atoms, 75 k-points, bands at 1 k-point): 83 s on 16 vCPUs (AMD EPYC).", "Our DFT code, r²SCAN DFPT Γ-point phonons, permittivity and Born charges with their ground state (10 atoms, 75 k-points, further k-points of its own for the field's response): 49 s on 16 vCPUs (AMD EPYC).", "pydefect, finite-size charge corrections, 43 runs: 2 to 4 s each on 4 vCPUs, summing to 99 s.", "Its runs, timed or not, include those on the perfect crystal, and the semilocal search for the defect's structures."]}}